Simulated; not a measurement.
{"formula": "FeRu6Al5", "space_group": "Cmmm", "property": "Bader charges", "method": {"name": "r²SCAN, with Bader's analysis of the density", "program": "our DFT code", "known_error": "In our tests on over 100 crystals, our DFT code's and VASP's mean charges of an element differed by 0.01 e in the median, and by about 0.3 e at most, in perchlorates, where our DFT code's match a calculation with all the electrons."}, "notes": ["Sites are numbered by element in the order of the structure's list, and are given only where an element's atoms differ by 0.05 e or more.", "A Bader charge is not an oxidation state: in a salt it's usually smaller, and in an alloy it also counts how the atoms share the space.", "Our own script averages the atoms' charges, and gives any maximum of the density on a bond between two like atoms of a non-metal or metalloid to those atoms.", "Electrons between the atoms, as in an electride, count as an atom's unless the density has a maximum there.", "The remaining notes are on the crystal's structure and ground state.", "r²SCAN puts the magnetic metals Cr, Fe and Co too low in energy beside many of their compounds, so one that has been made can seem unstable, most of all where that element is among its competing phases.", "r²SCAN can give a metal moments that are too large, or that the real one lacks, and can choose the wrong order."], "values": {"mean_charges_e": {"Fe": 0.54, "Ru": -1.81, "Al": 2.06}, "charges_of_unlike_sites_e": {"Ru1": -1.65, "Ru2": -1.88}, "mean_basin_volumes_Å3": {"Fe": 10.0, "Ru": 20.6, "Al": 4.9}}, "structure": {"cell": {"a": 4.208, "b": 12.625, "c": 5.95}, "sites": [["Fe", "2a", 0, 0, 0], ["Ru", "4l", 0, 0.5, 0.2463], ["Ru", "8n", 0, 0.1649, 0.2498], ["Al", "2d", 0, 0, 0.5], ["Al", "4i", 0, 0.3324, 0], ["Al", "4j", 0, 0.3342, 0.5]], "relaxed_in": "r²SCAN", "starting_structure": "a guess, made by putting other elements into another crystal's structure, and relaxing or resizing it with learned potentials"}, "ground_state": {"method": "r²SCAN", "program": "our DFT code", "energy_above_hull_meV_per_atom": 4, "magnetic_order": "antiferromagnetic"}, "run_times": {"this_property": ["Our DFT code, r²SCAN single point with Bader charges (24 atoms, 288 k-points, spin-polarised): 86 s on 16 vCPUs (AMD EPYC)."]}}